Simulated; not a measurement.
{"series": "A molecule breaks one of a surface atom's bonds (the etchant: H₂O; the surface: amorphous SiO₂ with 1.4 free OH per nm²; the site: 2; the bond: to *O (a back bond); the atom's end groups: (OH)₂; the atom's bonds to the solid: 2; the earlier steps: 1 × H₂O)", "what_changes": "the proton's relay", "about": "These values are gathered from the members' own records, and the series may have further members that aren't given here. A pair of members is compared in the methods that have both. The methods disagree on it if two put it in opposite orders, each by more than any stated margin, and it's otherwise too close to tell if one is within that margin. Signs are counted likewise. A percentage is null where the mean size is within the margin. Agreement between methods doesn't show that they're right.", "quantities": [{"quantity": "the barrier from the lowest earlier minimum on the surface to the saddle, in eV", "methods_and_checks": ["Plane-wave PAW DFT on slabs in VASP 6.6.1, with no zero-point terms. A learned potential proposed the structures, r²SCAN+rVV10 converged them, and any other method is a single point on those. Where 17 saddles from the same search were set against experiments, mostly for small molecules on silicon and metals, r²SCAN+rVV10's energy from the gas was off by 0.38 eV on average (70% of their mean size), and too low in 16. Against seven measured activation energies of eliminations from silanes, halodisilanes and germanes in the gas, r²SCAN+rVV10 with zero-point terms was off by 0.18 eV on average (8%), and missed our mark on the changes between like reactions (0.28 eV off, or about 100% of their mean size). On those molecules ωB97M-V (7%) and CCSD(T) (5%) met our marks. The highest step of one atom's removal didn't predict the measured activation energies of eight whole etches of Si and SiO₂, and missed our mark. Three of those, all by halogens or their atoms, had a stage for which no path to a stable product was found, and the other five were off by 0.8 eV on average (about 80%). These checks, and any counts of repeated searches, are from calculations in our DFT code, another code. The quickest 26 of 28 steps that were searched afresh in both codes had the same sort of outcome, though in one a search found only a part of the path. Their r²SCAN+rVV10 barriers and other energies differed by a mean 0.018 eV (under 2%), and by at most 0.05 eV but for two reaction energies (0.13 and 0.28 eV), whose searches probably found different products. The other 2 weren't compared. RPBE has no dispersion term, so can put a state that dispersion binds, as it does a large adsorbed molecule, far too high. The methods' agreement is therefore also counted without it. A value “on a cluster” is a hybrid's on the slab, corrected to the named method on a cluster that is cut from it, and so isn't independent of that hybrid's."], "members": [{"member": "H₂O", "note": "Its own record lists a doubt. Its adsorbed state has a molecule bonded to another atom than the reacting one, and a rise from there includes any release of that. ", "r²SCAN+rVV10": 0.96, "HSE06-D3(BJ)": 0.99, "rev-vdW-DF2": 0.81, "RPBE": 0.7, "ωB97M-V on a cluster": 0.92}, {"member": "a group of the surface", "note": "Its own record lists a doubt.", "r²SCAN+rVV10": 2.54, "HSE06-D3(BJ)": 2.61, "rev-vdW-DF2": 2.39, "RPBE": 2.15, "ωB97M-V on a cluster": 2.67}, {"member": "none", "note": "Its own record lists a doubt.", "r²SCAN+rVV10": 1.45, "CCSD(T) on a cluster": 1.57, "HSE06-D3(BJ)": 1.45, "rev-vdW-DF2": 1.35, "RPBE": 1.37, "ωB97M-V on a cluster": 1.48}], "agreement": {"margin": 0.03, "all methods but RPBE and ωB97M-V on a cluster and CCSD(T) on a cluster": {"on_each_member's_sign": {"agree": 3, "disagree": 0}, "on_each_pair's_order": {"agree": 3, "disagree": 0}}, "all methods": {"on_each_member's_sign": {"agree": 3, "disagree": 0}, "on_each_pair's_order": {"agree": 3, "disagree": 0}}, "HSE06-D3(BJ) against r²SCAN+rVV10": {"on_each_member's_sign": {"agree": 3, "disagree": 0}, "on_each_pair's_order": {"agree": 3, "disagree": 0}, "mean_difference": 0.0333, "mean_absolute_difference_as_percent_of_the_mean_size": 2.0, "mean_absolute_difference_in_changes_between_members_as_percent_of_their_mean_size": 4.4}, "rev-vdW-DF2 against r²SCAN+rVV10": {"on_each_member's_sign": {"agree": 3, "disagree": 0}, "on_each_pair's_order": {"agree": 3, "disagree": 0}, "mean_difference": -0.133, "mean_absolute_difference_as_percent_of_the_mean_size": 8.1, "mean_absolute_difference_in_changes_between_members_as_percent_of_their_mean_size": 3.2}, "RPBE against r²SCAN+rVV10": {"on_each_member's_sign": {"agree": 3, "disagree": 0}, "on_each_pair's_order": {"agree": 3, "disagree": 0}, "mean_difference": -0.243, "mean_absolute_difference_as_percent_of_the_mean_size": 14.7, "mean_absolute_difference_in_changes_between_members_as_percent_of_their_mean_size": 19.6}, "ωB97M-V on a cluster against r²SCAN+rVV10": {"on_each_member's_sign": {"agree": 3, "disagree": 0}, "on_each_pair's_order": {"agree": 3, "disagree": 0}, "mean_difference": 0.04, "mean_absolute_difference_as_percent_of_the_mean_size": 4.0, "mean_absolute_difference_in_changes_between_members_as_percent_of_their_mean_size": 10.8}}}, {"quantity": "the largest rise on the whole way from the reactants to the products, any desorption included, in eV", "methods_and_checks": ["Plane-wave PAW DFT on slabs in VASP 6.6.1, with no zero-point terms. A learned potential proposed the structures, r²SCAN+rVV10 converged them, and any other method is a single point on those. Where 17 saddles from the same search were set against experiments, mostly for small molecules on silicon and metals, r²SCAN+rVV10's energy from the gas was off by 0.38 eV on average (70% of their mean size), and too low in 16. Against seven measured activation energies of eliminations from silanes, halodisilanes and germanes in the gas, r²SCAN+rVV10 with zero-point terms was off by 0.18 eV on average (8%), and missed our mark on the changes between like reactions (0.28 eV off, or about 100% of their mean size). On those molecules ωB97M-V (7%) and CCSD(T) (5%) met our marks. The highest step of one atom's removal didn't predict the measured activation energies of eight whole etches of Si and SiO₂, and missed our mark. Three of those, all by halogens or their atoms, had a stage for which no path to a stable product was found, and the other five were off by 0.8 eV on average (about 80%). These checks, and any counts of repeated searches, are from calculations in our DFT code, another code. The quickest 26 of 28 steps that were searched afresh in both codes had the same sort of outcome, though in one a search found only a part of the path. Their r²SCAN+rVV10 barriers and other energies differed by a mean 0.018 eV (under 2%), and by at most 0.05 eV but for two reaction energies (0.13 and 0.28 eV), whose searches probably found different products. The other 2 weren't compared. RPBE has no dispersion term, so can put a state that dispersion binds, as it does a large adsorbed molecule, far too high. The methods' agreement is therefore also counted without it. A value “on a cluster” is a hybrid's on the slab, corrected to the named method on a cluster that is cut from it, and so isn't independent of that hybrid's."], "members": [{"member": "H₂O", "note": "Its own record lists a doubt. Its adsorbed state has a molecule bonded to another atom than the reacting one, and a rise from there includes any release of that. It includes the relay's own desorption. In r²SCAN+rVV10 its surface after the step lies 0.21 eV above the lowest product found, so a better way to the gas may need up to that much less.", "r²SCAN+rVV10": 1.19, "HSE06-D3(BJ)": 1.13, "rev-vdW-DF2": 1.02, "RPBE": 0.7, "ωB97M-V on a cluster": 1.07}, {"member": "a group of the surface", "note": "Its own record lists a doubt.", "r²SCAN+rVV10": 2.54, "HSE06-D3(BJ)": 2.61, "rev-vdW-DF2": 2.39, "RPBE": 2.15, "ωB97M-V on a cluster": 2.67}, {"member": "none", "note": "Its own record lists a doubt.", "r²SCAN+rVV10": 1.45, "CCSD(T) on a cluster": 1.57, "HSE06-D3(BJ)": 1.45, "rev-vdW-DF2": 1.35, "RPBE": 1.37, "ωB97M-V on a cluster": 1.48}], "agreement": {"margin": 0.03, "all methods but RPBE and ωB97M-V on a cluster and CCSD(T) on a cluster": {"on_each_member's_sign": {"agree": 3, "disagree": 0}, "on_each_pair's_order": {"agree": 3, "disagree": 0}}, "all methods": {"on_each_member's_sign": {"agree": 3, "disagree": 0}, "on_each_pair's_order": {"agree": 3, "disagree": 0}}, "HSE06-D3(BJ) against r²SCAN+rVV10": {"on_each_member's_sign": {"agree": 3, "disagree": 0}, "on_each_pair's_order": {"agree": 3, "disagree": 0}, "mean_difference": 0.00333, "mean_absolute_difference_as_percent_of_the_mean_size": 2.5, "mean_absolute_difference_in_changes_between_members_as_percent_of_their_mean_size": 9.6}, "rev-vdW-DF2 against r²SCAN+rVV10": {"on_each_member's_sign": {"agree": 3, "disagree": 0}, "on_each_pair's_order": {"agree": 3, "disagree": 0}, "mean_difference": -0.14, "mean_absolute_difference_as_percent_of_the_mean_size": 8.1, "mean_absolute_difference_in_changes_between_members_as_percent_of_their_mean_size": 5.2}, "RPBE against r²SCAN+rVV10": {"on_each_member's_sign": {"agree": 3, "disagree": 0}, "on_each_pair's_order": {"agree": 3, "disagree": 0}, "mean_difference": -0.32, "mean_absolute_difference_as_percent_of_the_mean_size": 18.5, "mean_absolute_difference_in_changes_between_members_as_percent_of_their_mean_size": 30.4}, "ωB97M-V on a cluster against r²SCAN+rVV10": {"on_each_member's_sign": {"agree": 3, "disagree": 0}, "on_each_pair's_order": {"agree": 3, "disagree": 0}, "mean_difference": 0.0133, "mean_absolute_difference_as_percent_of_the_mean_size": 5.4, "mean_absolute_difference_in_changes_between_members_as_percent_of_their_mean_size": 18.5}}}, {"quantity": "the saddle's energy from the gas, in eV", "methods_and_checks": ["Plane-wave PAW DFT on slabs in VASP 6.6.1, with no zero-point terms. A learned potential proposed the structures, r²SCAN+rVV10 converged them, and any other method is a single point on those. Where 17 saddles from the same search were set against experiments, mostly for small molecules on silicon and metals, r²SCAN+rVV10's energy from the gas was off by 0.38 eV on average (70% of their mean size), and too low in 16. Against seven measured activation energies of eliminations from silanes, halodisilanes and germanes in the gas, r²SCAN+rVV10 with zero-point terms was off by 0.18 eV on average (8%), and missed our mark on the changes between like reactions (0.28 eV off, or about 100% of their mean size). On those molecules ωB97M-V (7%) and CCSD(T) (5%) met our marks. The highest step of one atom's removal didn't predict the measured activation energies of eight whole etches of Si and SiO₂, and missed our mark. Three of those, all by halogens or their atoms, had a stage for which no path to a stable product was found, and the other five were off by 0.8 eV on average (about 80%). These checks, and any counts of repeated searches, are from calculations in our DFT code, another code. The quickest 26 of 28 steps that were searched afresh in both codes had the same sort of outcome, though in one a search found only a part of the path. Their r²SCAN+rVV10 barriers and other energies differed by a mean 0.018 eV (under 2%), and by at most 0.05 eV but for two reaction energies (0.13 and 0.28 eV), whose searches probably found different products. The other 2 weren't compared. RPBE has no dispersion term, so can put a state that dispersion binds, as it does a large adsorbed molecule, far too high. The methods' agreement is therefore also counted without it. A value “on a cluster” is a hybrid's on the slab, corrected to the named method on a cluster that is cut from it, and so isn't independent of that hybrid's."], "members": [{"member": "H₂O", "note": "Its own record lists a doubt. Its adsorbed state has a molecule bonded to another atom than the reacting one, and a rise from there includes any release of that. ", "r²SCAN+rVV10": -0.45, "HSE06-D3(BJ)": -0.3, "rev-vdW-DF2": -0.36, "RPBE": 0.63, "ωB97M-V on a cluster": -0.28}, {"member": "a group of the surface", "note": "Its own record lists a doubt.", "r²SCAN+rVV10": 1.91, "HSE06-D3(BJ)": 2.03, "rev-vdW-DF2": 1.83, "RPBE": 2.14, "ωB97M-V on a cluster": 2.09}, {"member": "none", "note": "Its own record lists a doubt.", "r²SCAN+rVV10": 0.77, "CCSD(T) on a cluster": 0.99, "HSE06-D3(BJ)": 0.85, "rev-vdW-DF2": 0.72, "RPBE": 1.21, "ωB97M-V on a cluster": 0.89}], "agreement": {"margin": 0.03, "all methods but RPBE and ωB97M-V on a cluster and CCSD(T) on a cluster": {"on_each_member's_sign": {"agree": 3, "disagree": 0}, "on_each_pair's_order": {"agree": 3, "disagree": 0}}, "all methods": {"on_each_member's_sign": {"agree": 2, "disagree": 1}, "on_each_pair's_order": {"agree": 3, "disagree": 0}}, "HSE06-D3(BJ) against r²SCAN+rVV10": {"on_each_member's_sign": {"agree": 3, "disagree": 0}, "on_each_pair's_order": {"agree": 3, "disagree": 0}, "mean_difference": 0.117, "mean_absolute_difference_as_percent_of_the_mean_size": 11.2, "mean_absolute_difference_in_changes_between_members_as_percent_of_their_mean_size": 3.0}, "rev-vdW-DF2 against r²SCAN+rVV10": {"on_each_member's_sign": {"agree": 3, "disagree": 0}, "on_each_pair's_order": {"agree": 3, "disagree": 0}, "mean_difference": -0.0133, "mean_absolute_difference_as_percent_of_the_mean_size": 7.0, "mean_absolute_difference_in_changes_between_members_as_percent_of_their_mean_size": 7.2}, "RPBE against r²SCAN+rVV10": {"on_each_member's_sign": {"agree": 2, "disagree": 1}, "on_each_pair's_order": {"agree": 3, "disagree": 0}, "mean_difference": 0.583, "mean_absolute_difference_as_percent_of_the_mean_size": 55.9, "mean_absolute_difference_in_changes_between_members_as_percent_of_their_mean_size": 36.0}, "ωB97M-V on a cluster against r²SCAN+rVV10": {"on_each_member's_sign": {"agree": 3, "disagree": 0}, "on_each_pair's_order": {"agree": 3, "disagree": 0}, "mean_difference": 0.157, "mean_absolute_difference_as_percent_of_the_mean_size": 15.0, "mean_absolute_difference_in_changes_between_members_as_percent_of_their_mean_size": 2.5}}}, {"quantity": "the adsorption energy, in eV", "methods_and_checks": ["Plane-wave PAW DFT on slabs in VASP 6.6.1, with no zero-point terms. A learned potential proposed the structures, r²SCAN+rVV10 converged them, and any other method is a single point on those. Where 17 saddles from the same search were set against experiments, mostly for small molecules on silicon and metals, r²SCAN+rVV10's energy from the gas was off by 0.38 eV on average (70% of their mean size), and too low in 16. Against seven measured activation energies of eliminations from silanes, halodisilanes and germanes in the gas, r²SCAN+rVV10 with zero-point terms was off by 0.18 eV on average (8%), and missed our mark on the changes between like reactions (0.28 eV off, or about 100% of their mean size). On those molecules ωB97M-V (7%) and CCSD(T) (5%) met our marks. The highest step of one atom's removal didn't predict the measured activation energies of eight whole etches of Si and SiO₂, and missed our mark. Three of those, all by halogens or their atoms, had a stage for which no path to a stable product was found, and the other five were off by 0.8 eV on average (about 80%). These checks, and any counts of repeated searches, are from calculations in our DFT code, another code. The quickest 26 of 28 steps that were searched afresh in both codes had the same sort of outcome, though in one a search found only a part of the path. Their r²SCAN+rVV10 barriers and other energies differed by a mean 0.018 eV (under 2%), and by at most 0.05 eV but for two reaction energies (0.13 and 0.28 eV), whose searches probably found different products. The other 2 weren't compared. RPBE has no dispersion term, so can put a state that dispersion binds, as it does a large adsorbed molecule, far too high. The methods' agreement is therefore also counted without it. A value “on a cluster” is a hybrid's on the slab, corrected to the named method on a cluster that is cut from it, and so isn't independent of that hybrid's."], "members": [{"member": "H₂O", "note": "Its own record lists a doubt. Its adsorbed state has a molecule bonded to another atom than the reacting one, and a rise from there includes any release of that. ", "r²SCAN+rVV10": -1.4, "HSE06-D3(BJ)": -1.29, "rev-vdW-DF2": -1.17, "RPBE": -0.07, "ωB97M-V on a cluster": -1.2}, {"member": "a group of the surface", "note": "Its own record lists a doubt.", "r²SCAN+rVV10": -0.63, "HSE06-D3(BJ)": -0.58, "rev-vdW-DF2": -0.56, "RPBE": -0.01, "ωB97M-V on a cluster": -0.57}, {"member": "none", "note": "Its own record lists a doubt.", "r²SCAN+rVV10": -0.68, "CCSD(T) on a cluster": -0.57, "HSE06-D3(BJ)": -0.6, "rev-vdW-DF2": -0.63, "RPBE": -0.16, "ωB97M-V on a cluster": -0.59}], "agreement": {"margin": 0.03, "all methods but RPBE and ωB97M-V on a cluster and CCSD(T) on a cluster": {"on_each_member's_sign": {"agree": 3, "disagree": 0}, "on_each_pair's_order": {"agree": 2, "disagree": 0, "too_close_to_tell": 1}}, "all methods": {"on_each_member's_sign": {"agree": 2, "disagree": 0, "too_close_to_tell": 1}, "on_each_pair's_order": {"agree": 1, "disagree": 1, "too_close_to_tell": 1}}, "HSE06-D3(BJ) against r²SCAN+rVV10": {"on_each_member's_sign": {"agree": 3, "disagree": 0}, "on_each_pair's_order": {"agree": 2, "disagree": 0, "too_close_to_tell": 1}, "mean_difference": 0.08, "mean_absolute_difference_as_percent_of_the_mean_size": 8.9, "mean_absolute_difference_in_changes_between_members_as_percent_of_their_mean_size": 7.8}, "rev-vdW-DF2 against r²SCAN+rVV10": {"on_each_member's_sign": {"agree": 3, "disagree": 0}, "on_each_pair's_order": {"agree": 3, "disagree": 0}, "mean_difference": 0.117, "mean_absolute_difference_as_percent_of_the_mean_size": 12.9, "mean_absolute_difference_in_changes_between_members_as_percent_of_their_mean_size": 23.4}, "RPBE against r²SCAN+rVV10": {"on_each_member's_sign": {"agree": 2, "disagree": 0, "too_close_to_tell": 1}, "on_each_pair's_order": {"agree": 2, "disagree": 1}, "mean_difference": 0.823, "mean_absolute_difference_as_percent_of_the_mean_size": 91.1, "mean_absolute_difference_in_changes_between_members_as_percent_of_their_mean_size": 105.2}, "ωB97M-V on a cluster against r²SCAN+rVV10": {"on_each_member's_sign": {"agree": 3, "disagree": 0}, "on_each_pair's_order": {"agree": 2, "disagree": 0, "too_close_to_tell": 1}, "mean_difference": 0.117, "mean_absolute_difference_as_percent_of_the_mean_size": 12.9, "mean_absolute_difference_in_changes_between_members_as_percent_of_their_mean_size": 18.2}}}, {"quantity": "the reaction energy, in eV", "methods_and_checks": ["Plane-wave PAW DFT on slabs in VASP 6.6.1, with no zero-point terms. A learned potential proposed the structures, r²SCAN+rVV10 converged them, and any other method is a single point on those. Where 17 saddles from the same search were set against experiments, mostly for small molecules on silicon and metals, r²SCAN+rVV10's energy from the gas was off by 0.38 eV on average (70% of their mean size), and too low in 16. Against seven measured activation energies of eliminations from silanes, halodisilanes and germanes in the gas, r²SCAN+rVV10 with zero-point terms was off by 0.18 eV on average (8%), and missed our mark on the changes between like reactions (0.28 eV off, or about 100% of their mean size). On those molecules ωB97M-V (7%) and CCSD(T) (5%) met our marks. The highest step of one atom's removal didn't predict the measured activation energies of eight whole etches of Si and SiO₂, and missed our mark. Three of those, all by halogens or their atoms, had a stage for which no path to a stable product was found, and the other five were off by 0.8 eV on average (about 80%). These checks, and any counts of repeated searches, are from calculations in our DFT code, another code. The quickest 26 of 28 steps that were searched afresh in both codes had the same sort of outcome, though in one a search found only a part of the path. Their r²SCAN+rVV10 barriers and other energies differed by a mean 0.018 eV (under 2%), and by at most 0.05 eV but for two reaction energies (0.13 and 0.28 eV), whose searches probably found different products. The other 2 weren't compared. RPBE has no dispersion term, so can put a state that dispersion binds, as it does a large adsorbed molecule, far too high. The methods' agreement is therefore also counted without it. A value “on a cluster” is a hybrid's on the slab, corrected to the named method on a cluster that is cut from it, and so isn't independent of that hybrid's. A relay comes back unchanged, so it can't change this energy. Any differences here only show which forms of the surface and the product each case's search found."], "members": [{"member": "H₂O", "note": "Its own record lists a doubt. Its adsorbed state has a molecule bonded to another atom than the reacting one, and a rise from there includes any release of that. It's to the lowest product found, which is at another bond or site than the path. The path's own is -0.21 eV in r²SCAN+rVV10.", "r²SCAN+rVV10": -0.42, "HSE06-D3(BJ)": -0.42, "rev-vdW-DF2": -0.46, "RPBE": -0.4}, {"member": "a group of the surface", "note": "Its own record lists a doubt. It's to the lowest product found, which is at another bond or site than the path. The path's own is -0.23 eV in r²SCAN+rVV10.", "r²SCAN+rVV10": -0.42, "HSE06-D3(BJ)": -0.42, "rev-vdW-DF2": -0.46, "RPBE": -0.39}, {"member": "none", "note": "Its own record lists a doubt. It's to the lowest product found, which is at another bond or site than the path. The path's own is -0.26 eV in r²SCAN+rVV10.", "r²SCAN+rVV10": -0.42, "HSE06-D3(BJ)": -0.42, "rev-vdW-DF2": -0.46, "RPBE": -0.39}], "agreement": {"margin": 0.03, "all methods but RPBE": {"on_each_member's_sign": {"agree": 3, "disagree": 0}, "on_each_pair's_order": {"agree": 0, "disagree": 0, "too_close_to_tell": 3}}, "all methods": {"on_each_member's_sign": {"agree": 3, "disagree": 0}, "on_each_pair's_order": {"agree": 0, "disagree": 0, "too_close_to_tell": 3}}, "HSE06-D3(BJ) against r²SCAN+rVV10": {"on_each_member's_sign": {"agree": 3, "disagree": 0}, "on_each_pair's_order": {"agree": 0, "disagree": 0, "too_close_to_tell": 3}, "mean_difference": 0.0, "mean_absolute_difference_as_percent_of_the_mean_size": 0.0, "mean_absolute_difference_in_changes_between_members_as_percent_of_their_mean_size": null}, "rev-vdW-DF2 against r²SCAN+rVV10": {"on_each_member's_sign": {"agree": 3, "disagree": 0}, "on_each_pair's_order": {"agree": 0, "disagree": 0, "too_close_to_tell": 3}, "mean_difference": -0.04, "mean_absolute_difference_as_percent_of_the_mean_size": 9.5, "mean_absolute_difference_in_changes_between_members_as_percent_of_their_mean_size": null}, "RPBE against r²SCAN+rVV10": {"on_each_member's_sign": {"agree": 3, "disagree": 0}, "on_each_pair's_order": {"agree": 0, "disagree": 0, "too_close_to_tell": 3}, "mean_difference": 0.0267, "mean_absolute_difference_as_percent_of_the_mean_size": 6.3, "mean_absolute_difference_in_changes_between_members_as_percent_of_their_mean_size": null}}}]}